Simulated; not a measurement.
{"formula": "YScCuIn", "space_group": "F-43m", "property": "optical response and colour of a metal", "method": {"name": "r²SCAN", "program": "dft", "known_error": "In our tests on 21 metals, its reflectance near 633 nm missed the measured one by 4 percentage points in the median, but by 19 to 28 in copper, TiN and AuAl₂, and in an earlier test by 38 in VN."}, "notes": ["The spectrum is that of independent particles, without local fields or spin–orbit coupling. The free electrons' damping isn't calculated, but taken as 0.1 eV. The transitions between bands are smeared by 0.1 eV, and their lifetimes, which would smooth peaks and dips, are left out.", "A reflectance is a flat surface's at normal incidence, and the colour is that of its mirror reflection in daylight. They and ε are means over polarisations. The film is free-standing and has that mean ε, and the sunlight is AM1.5G. The sphere is far smaller than the wavelength, and a value for a range is a mean over photon energy. The dip is the lowest clear local minimum from 390 to 750 nm, and its place is only rough.", "r²SCAN puts the filled d bands of Cu too high, so any transitions from them begin too low, in a true metal by some tenths of an eV.", "The lowest plasmon is taken as the first energy at which ε₁ rises through zero with an ε₂ under 2, or under 5 if that zero is sharp. The strongest peak of energy loss can lie far higher. Over 8 eV ε₁ often grazes zero, so the plasmon can be many eV wide, and another zero could have counted. Its energy hasn't been tested against measurement."], "structure": {"cell": {"a": 7.063}, "sites": [["Y", "4a", 0, 0, 0], ["Sc", "4b", 0.5, 0.5, 0.5], ["Cu", "4c", 0.25, 0.25, 0.25], ["In", "4d", 0.75, 0.75, 0.75]], "relaxed_in": "r²SCAN", "starting_structure": "a calculated one from the Alexandria database"}, "values": {"unscreened_plasma_energy_of_free_electrons_eV": 3.0, "lowest_plasmon_eV": 12.38, "interband_onset_eV": null, "reflectance_percent": {"450 nm": 40, "550 nm": 40, "633 nm": 48, "650 nm": 50}, "permittivity_at_633_nm": {"ε1": -0.33, "ε2": 14}, "dip_in_reflectance": {"wavelength_nm": 520, "reflectance_percent": 39}, "interband_ε2": {"0.5 eV": 73, "0.75 eV": 33, "1 eV": 17, "1.25 eV": 16, "1.5 eV": 24, "2 eV": 13, "3 eV": 13, "5 eV": 8.7}, "plasmonic_quality_−ε1/ε2_at_633_nm": 0.02, "colour_CIELAB": {"L*": 71, "a*": 6, "b*": 2, "C*": 6}, "sunlight_absorbed_by_an_opaque_piece_percent": 50, "daylight_through_a_10_nm_film_percent": 36, "absorption_of_a_small_sphere_in_water_um2_per_um3": {"400 to 700 nm": 17, "700 to 1350 nm": 6.6}, "mean_interband_ε2_from_800_to_2500_nm": 30}, "ground_state": {"method": "r²SCAN", "program": "dft", "energy_above_hull_meV_per_atom": 104, "magnetic_order": "none"}, "notes_on_the_results": {"notes": ["The mean ε₁ first rises through zero at 0.36 eV, but with an ε₂ of 45 that is too damped to count as a plasmon. The lowest zero that is sharp, or has little loss, is the plasmon at 12.38 eV.", "Up to 8 eV, the mean ε₂ of the transitions between bands has local peaks of 78 at 0.6 eV, 24 at 1.5 eV and 14 at 3.2 eV. It is already over 1 at 0.3 eV, the lowest energy that is looked at, so no onset is given. A clear window, in which it stays under 1 just above the plasmon, is looked for only where the plasmon lies under 5 eV.", "Between 0.5 and 5 eV, a small sphere of it in water absorbs with its most prominent peak at 4.76 eV, where its cross-section for each volume is 69 μm² per μm³ and ε is −2.1 + 7.1i. The sphere's plasmon needs ε₁ near −3.5 and a small ε₂."]}, "run_times": {"this_property": ["r²SCAN single point with independent-particle optics (4 atoms, 9×9×9 k-mesh, 64 bands, k·p interpolation between the k-points): 31 s on 4 vCPUs (AMD EPYC)."]}}